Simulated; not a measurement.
{"formula": "(NH4)2TiP4O13", "space_group": "P-1", "property": "orbital make-up of the electronic states", "method": {"name": "r²SCAN+rVV10, with Löwdin's projections of the states", "program": "our DFT code", "known_error": "In our tests on 61 crystals, our DFT code and VASP agreed within 0.05 eV on a centre and 1 point on a share nine times in ten, but another choice of orbitals often changes a share by 10 to 60% of itself, and typically moves a centre by 0.1 eV, or by 0.3 for an early metal's d and 0.7 for a metal's p."}, "notes": ["Our DFT code projects the states on free atoms' orbitals, made orthogonal by Löwdin's method, and our own script averages over energy, so counts and shares are approximate.", "A shell's centre is the mean energy of the middle 80% of its filled states, over all its element's atoms, and its marks are the means around their 10% and 90% points. Its count includes its share of the bonds, so a formally empty shell has one too.", "What a shell has below the lowest energy that is counted, as in the 2s bands of N, O and F, is left out, so its count can be short.", "Energies are from the valence-band top, and states are counted down to −12 eV. A shell may have gaps between its marks, so its centre is a mean and needn't be a level. Weight in a distant band can pull a mark far out, and the centre too.", "The shares of the highest filled and the lowest empty state are means over any states that are degenerate with them. Those within 0.3 eV can differ, since a flatter band nearby can outweigh that state.", "The rest of the states lies in shells that aren't named, such as most elements' outer s, or in no orbital, as between the atoms. Most metals' empty p shells aren't projected on, so their neighbours' counts and shares take in part of that weight.", "The remaining notes are on the crystal's structure and ground state.", "In a wide-gap oxide of Ti, V, Nb, Ta, Mo or W, the gap in r²SCAN+rVV10 is typically 0 to 15% below the measured edge of absorption, by our tests."], "values": {"filled_shells": {"N 2p": {"electrons_per_atom": 4.2, "centre_eV": -6.16, "lower_mark_eV": -6.7, "upper_mark_eV": -4.1}, "H 1s": {"electrons_per_atom": 0.5, "centre_eV": -6.28, "lower_mark_eV": -6.8, "upper_mark_eV": -5.6}, "Ti 3d": {"electrons_per_atom": 1.9, "centre_eV": -3.87, "lower_mark_eV": -6.7, "upper_mark_eV": -1.1}, "P 3p": {"electrons_per_atom": 1.1, "centre_eV": -5.28, "lower_mark_eV": -9.4, "upper_mark_eV": -1.5}, "O 2p": {"electrons_per_atom": 5.0, "centre_eV": -2.71, "lower_mark_eV": -6.8, "upper_mark_eV": -0.4}}, "shares_within_0.3_eV_of_the_valence_band_top_percent": {"O 2p": 95, "N 2p": 1, "P 3p": 1, "Ti 3d": 1, "the rest": 2}, "shares_within_0.3_eV_of_the_conduction_band_bottom_percent": {"Ti 3d": 82, "O 2p": 13, "P 3p": 2, "the rest": 3}, "shares_of_the_highest_filled_state_percent": {"O 2p": 96, "N 2p": 1, "Ti 3d": 1, "P 3p": 1, "the rest": 2}, "shares_of_the_lowest_empty_state_percent": {"Ti 3d": 82, "O 2p": 11, "P 3p": 3, "the rest": 3}}, "structure": {"cell": {"a": 5.052, "b": 7.901, "c": 14.753, "alpha": 83.38, "beta": 83.65, "gamma": 80.92}, "sites": [["N", "2i", 0.1795, 0.2377, 0.4943], ["N", "2i", 0.2392, 0.1659, 0.9658], ["H", "2i", 0.2377, 0.1146, 0.5247], ["H", "2i", 0.2141, 0.2454, 0.9068], ["H", "2i", -0.0134, 0.2851, 0.5201], ["H", "2i", 0.1894, 0.2348, 0.4251], ["H", "2i", 0.2678, 0.0396, 0.9509], ["H", "2i", 0.0646, 0.1855, 0.0093], ["H", "2i", 0.3202, 0.3095, 0.5088], ["H", "2i", 0.4032, 0.1876, 0.9962], ["Ti", "2i", 0.0473, 0.4417, 0.2395], ["P", "2i", 0.1812, 0.8311, 0.212], ["P", "2i", 0.1839, 0.9128, 0.6888], ["P", "2i", 0.3875, 0.7214, 0.8577], ["P", "2i", 0.4762, 0.5961, 0.344], ["O", "2i", 0.0235, 0.2107, 0.2992], ["O", "2i", 0.0237, 0.0996, 0.7046], ["O", "2i", 0.0643, 0.6774, 0.1866], ["O", "2i", 0.2263, 0.5832, 0.8367], ["O", "2i", 0.2218, 0.4661, 0.6647], ["O", "2i", 0.2328, 0.9645, 0.1376], ["O", "2i", 0.2897, 0.8011, 0.9444], ["O", "2i", 0.3254, 0.4589, 0.3147], ["O", "2i", 0.3141, 0.3518, 0.1459], ["O", "2i", 0.3465, 0.9266, 0.6001], ["O", "2i", 0.3617, 0.8699, 0.7727], ["O", "2i", 0.367, 0.6581, 0.4336], ["O", "2i", 0.4429, 0.754, 0.2619]], "relaxed_in": "r²SCAN+rVV10", "starting_structure": "a calculated one from the Materials Project"}, "ground_state": {"method": "r²SCAN+rVV10", "program": "our DFT code", "energy_above_hull_meV_per_atom": 0, "magnetic_order": "none"}, "run_times": {"this_property": ["Our DFT code, r²SCAN+rVV10 single point with density of states (56 atoms, 60 k-points, 308-point k-mesh for the density of states): 2.1 min on 16 vCPUs (AMD EPYC)."]}}